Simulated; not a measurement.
{"formula": "CoRh2Pt6", "space_group": "Fmmm", "property": "electric field gradients and quadrupole couplings", "method": {"name": "r²SCAN", "program": "dft", "known_error": "These runs use the DFT code's usual PAW data, as the ground state did."}, "notes": ["The gradients are for atoms at rest. Vzz is the tensor's principal value of largest size. A coupling is the size of eQVzz/h, for the isotope's tabulated quadrupole moment Q (Stone, IAEA, INDC(NDS)-0833, 2021). A site's number counts its element's sites in the structure's order.", "Spin–orbit coupling is left out, which can move the gradients at and beside Pt. In our tests it moved some heavy elements' by next to nothing, and Bi's in Bi₂Se₃ by over half.", "The gradients are those of the magnetic state, whose order, uneven filling of the orbitals or slight distortion can give a site a gradient or an asymmetry that the structure's symmetry forbids. Where it makes a site's atoms differ, the largest is given. An NQR line leaves out the hyperfine field of that order, which would split it.", "The remaining notes are on the crystal's structure and ground state.", "The magnetic orders were compared without spin–orbit coupling, which is strong on Rh, and can change which is lowest.", "r²SCAN can give a metal moments that are too large, or that the real one lacks, and can choose the wrong order."], "caution": "Some of these results are doubtful; see the notes after them.", "structure": {"cell": {"a": 3.862, "b": 11.621, "c": 11.717}, "sites": [["Co", "4a", 0, 0, 0], ["Rh", "8h", 0, 0.3331, 0], ["Pt", "8i", 0, 0, 0.3414], ["Pt", "16m", 0, 0.1645, 0.1625]], "relaxed_in": "r²SCAN", "starting_structure": "a guess, made by putting other elements into another crystal's structure, and relaxing or resizing it with learned potentials"}, "values": {"sites": {"Co": {"Vzz_1e21_V_per_m2": -4.14, "asymmetry": 0.32, "isotope": "59Co", "quadrupole_coupling_size_MHz": 42.1, "highest_NQR_line_MHz": 8.92}, "Rh": {"Vzz_1e21_V_per_m2": -1.92, "asymmetry": 0.36}, "Pt1": {"Vzz_1e21_V_per_m2": 1.62, "asymmetry": 0.15, "Vzz_axis": "along c"}, "Pt2": {"Vzz_1e21_V_per_m2": 2.17, "asymmetry": 0.49, "Vzz_axis": "along its bonds to Pt and Rh"}}}, "ground_state": {"method": "r²SCAN", "program": "dft", "energy_above_hull_meV_per_atom": 0, "magnetic_order": "ferromagnetic"}, "notes_on_the_results": {"notes": ["At Pt1, a coarser mesh of k-points changes the gradient by 11%.", "At Pt2, a coarser mesh of k-points changes the gradient by 7%.", "By Löwdin's projections in the DFT code, Pt1's d orbitals hold 8.95 electrons, and dxy + dx²−y² − (dxz + dyz)/2 − dz² is −0.05, with z along the axis of Vzz; Pt2's d orbitals hold 8.94 electrons, and dxy + dx²−y² − (dxz + dyz)/2 − dz² is +0.03, with z along the axis of Vzz. These counts move charge from anions to cations, so they compare only between sites with like neighbours, and to about 0.03 electron. A positive imbalance makes Vzz more positive, but uneven p orbitals, which aren't counted, often outweigh it.", "The gradient at Pt1 and Pt2 is what is left of large parts that cancel.", "At Co and Rh, a coarser mesh of k-points may change the gradient by up to a quarter, or by 0.04 × 10²¹ V/m² where it is small.", "We haven't compared a gradient at Pt1 and Pt2 with measurement, so the known error doesn't cover it."]}, "run_times": {"this_property": ["r²SCAN single point with electric field gradients (9 atoms, 3,000 k-points, spin-polarised): 92 s on 16 vCPUs (Intel Xeon).", "r²SCAN single point with electric field gradients on a coarser k-mesh as a check (9 atoms, 1,536 k-points, spin-polarised): 2.0 min on 16 vCPUs (Intel Xeon).", "r²SCAN single point (9 atoms, 1,296 k-points, spin-polarised): 82 s on 16 vCPUs (AMD EPYC).", "Together these used 79 vCPU-minutes."]}}